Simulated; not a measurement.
{"case": "B in place of Si at the interface of TiSi(101) on Si(001)", "method": "The results below are calculated by density functional theory, and not measured. Each follows the name of its functional. The learned potential PET-MAD relaxed 249 starting structures. From its lowest and displacements of the best, r²SCAN in our DFT code (PAW, 500 eV, Gaussian smearing of 0.1 eV) relaxed 29 to 0.02 eV/Å on a shifted 3×3 k-mesh, and gave the listed sites' values on 6×6. The slab has a dipole correction. Its two ends are held, at the distance that PET-MAD's relaxation or else the clean cell gave, unless r²SCAN's stress across it was over 0.3 GPa and so reset that. HSE06, also in our DFT code, ran on the whole cell at r²SCAN's structures. Its value is its difference from r²SCAN on 4×4, added to r²SCAN's. Taking that on 3×3 instead moves the energies and shifts that are given by up to 0.03 eV. For 4 of HSE06's sites our DFT code warned that a state with a gap or unpaired electrons might lie lower, which wasn't pursued. Band edges are the bulk crystal's in the same functional, placed in the cell by the potential at its atoms. For the lower density, only each region's lowest site, and any undistorted rival of a distorted one, were relaxed again by r²SCAN in a wider cell, with spin where they had it and values on 3×3. The meshes leave a change of under about 0.03 eV between the densities unresolved. A site has spin only where a moment is given. Nothing has spin–orbit coupling.", "check_against_measurements": "This method failed its check against measurements: r²SCAN missed 14 segregation and partition energies at silicides and germanides by 0.46 eV (root mean square), against 0.28 eV for guessing zero, though nearly all of those rest on one study each and about half weren't at equilibrium. Its shifts at the lowest site missed 22 measured changes in the effective barrier, mostly at unknown densities of dopant, by 0.26 eV, against 0.29 eV for guessing no change, and had the right sign for only 11 of the 15 that were 0.1 eV or more. No measurement tested the segregation energy from the semiconductor's interior, which site is lowest, the barriers themselves, or any value in HSE06 or at the lower density.", "numerical_checks": "In 24 cases at contacts, r²SCAN single points in VASP came within 0.08 eV of our DFT code's for one segregation energy each and any shift, and a finer k-mesh moved those by up to 0.04 eV. A longer search found no lower site for that energy but for a form of Se in Si that only a dense sheet can take. A slab thinner by a fifth moved four dopants' energies at one contact by up to 0.07 eV from the semiconductor's interior and 0.13 eV from the metal's.", "limits": "This is one ordered interface at 0 K, with one dopant atom in each cell. It has no steps, dislocations, vacancies, clusters or second phases, which can dominate a real sample, and nothing tests whether so much of the dopant would dissolve.", "interface": "Calculated figures here are r²SCAN's, unless another method is named. TiSi (FeB type, space group Pnma, with a = 6.51, b = 3.63 and c = 4.99 Å before straining) is laid with its (101) face on Si(001), and its [0 1 0] direction along the semiconductor's [1 −1 0]. The semiconductor has r²SCAN's own lattice, and the contact is strained to fit it, by +6.0% along that direction and −6.1% across it. This orientation was picked because it fits a small cell, and needn't be the one in which a real film grows. The Si ends in a plane of 4 Si, with 2 bonds between those atoms. The next plane has 4 Si and 2 Ti, and the one over it 4 Si and 2 Ti. The bonds from the semiconductor to the contact, up to 1.2 times the sum of the covalent radii, are 8 Si–Ti of 2.70 to 2.83 Å and 2 Si–Si of 2.55 Å. The slab has 30 Å of the semiconductor under 13 Å of the contact. The contact's far face is held on the strained crystal's sites, and is bare. Hydrogen closes every bond of the semiconductor's far face. The learned potential PET-MAD searched over where each crystal ends and how the two lie, with single atoms of Ti and Si added or removed, and r²SCAN relaxed 10 of its lowest structures. The lowest of those was taken. Short anneals with that potential then found no lower arrangement of the same atoms. The search may have missed a lower structure, and kept only abrupt ones, so any mixing or further reaction of the two crystals is left out. The structure wasn't compared with a measured one.", "definitions": "The segregation energy is that of the cell with B on the lowest site found at the interface, less that with it on the lowest found in one side's interior, both in place of Si. It is negative where the dopant prefers the interface, which reaches from about 3.6 Å under the boundary to 4.0 Å over it. The boundary is the height at which Si, below, meets TiSi. The energies in sites count from that lowest site at the interface. Every cell is neutral and has one dopant, so in an interior too the dopants form a sheet. Its carriers can pass to the other side, 1 to 2 nm away, so that reference isn't a bulk crystal's at a set Fermi level. The shift is the doped cell's barrier for electrons less the clean cell's, from the electrostatic potential at the deep atoms of each side, so that it includes any band bending in the first 1 to 2 nm. The barrier for holes changes by as much the other way. A barrier lies between the Fermi level and a band edge of bulk Si, and is negative where the Fermi level is in that band. B was also tried in place of Ti or as an interstitial, with DFT only where the potential put that near the lowest. Sites that replace different atoms are compared at the chemical potentials that the crystals Si and TiSi set.", "warnings": ["Some of these results are doubtful; see the notes after them."], "dopant_density_in_1e14_per_cm2": 1.69, "segregation_energy_eV": {"from the interior of Si": {"r2SCAN": -0.7, "HSE06": -0.85}, "from the interior of TiSi": {"r2SCAN": -0.46, "HSE06": -0.42}}, "electron_barrier_shift_eV": {"r2SCAN": 0.03, "HSE06": 0.02}, "lowest_site_at_the_interface": {"relaxed_in": "r2SCAN", "place": "the first atomic layer of Si", "sort": "in place of Si", "height_over_the_boundary_A": -0.6, "neighbours": "3 Si at 2.09 to 2.10 Å and 2 Ti at 2.41 Å", "replaces_atom": 82, "moved_off_that_site_A": 1.2}, "partition_energy_eV": {"inside TiSi less inside Si": {"r2SCAN": -0.24, "HSE06": -0.43}}, "barriers_eV": {"r2SCAN": {"clean": {"for electrons": 0.44, "for holes": 0.34}, "doped": {"for electrons": 0.47, "for holes": 0.31}}, "HSE06": {"clean": {"for electrons": 0.6, "for holes": 0.56}, "doped": {"for electrons": 0.62, "for holes": 0.54}}}, "at_a_lower_density_in_r2SCAN": {"dopant_density_in_1e14_per_cm2": 0.84, "segregation_energy_eV": {"from the interior of Si": -0.49, "from the interior of TiSi": -0.39}, "electron_barrier_shift_eV": 0.01, "neighbours_at_the_interface": "3 Si at 2.10 to 2.13 Å and 2 Ti at 2.38 Å"}, "over_all_sorts_of_site_in_r2SCAN": {"lowest_sort": {"at the interface": "in place of Si", "inside Si": "in place of Si", "inside TiSi": "as an interstitial"}, "segregation_energy_eV": {"from the interior of Si": -0.7, "from the interior of TiSi": -0.42}, "electron_barrier_shift_eV": 0.03}, "sites": [{"relaxed_in": "r2SCAN", "place": "the interior of Si", "sort": "in place of Si", "height_over_the_boundary_A": -15.6, "neighbours": "4 Si at 2.09 Å", "replaces_atom": 44, "counts_as_the_interface": false, "energy_eV": {"r2SCAN": 0.7, "HSE06": 0.85}, "raises_the_upper_ends_levels_against_the_lowers_by_eV": {"r2SCAN": -0.4}}, {"relaxed_in": "r2SCAN", "place": "the seventh atomic layer of Si", "sort": "in place of Si", "height_over_the_boundary_A": -8.8, "neighbours": "4 Si at 2.09 Å", "replaces_atom": 58, "counts_as_the_interface": false, "energy_eV": {"r2SCAN": 0.59}, "raises_the_upper_ends_levels_against_the_lowers_by_eV": {"r2SCAN": -0.35}}, {"relaxed_in": "r2SCAN", "place": "the third atomic layer of Si", "sort": "in place of Si", "height_over_the_boundary_A": -3.4, "neighbours": "4 Si at 2.08 to 2.10 Å", "replaces_atom": 86, "counts_as_the_interface": true, "energy_eV": {"r2SCAN": 0.36, "HSE06": 0.39}, "electron_barrier_shift_eV": {"r2SCAN": 0.37, "HSE06": 0.53}}, {"relaxed_in": "r2SCAN", "place": "the second atomic layer of Si", "sort": "in place of Si", "height_over_the_boundary_A": -1.9, "neighbours": "4 Si at 2.11 to 2.12 Å and 1 Ti at 2.55 Å", "replaces_atom": 87, "counts_as_the_interface": true, "energy_eV": {"r2SCAN": 0.18}, "electron_barrier_shift_eV": {"r2SCAN": 0.26}}, {"relaxed_in": "r2SCAN", "place": "the first atomic layer of Si", "sort": "in place of Si", "height_over_the_boundary_A": -0.6, "neighbours": "3 Si at 2.09 to 2.10 Å and 2 Ti at 2.41 Å", "replaces_atom": 82, "moved_off_that_site_A": 1.2, "counts_as_the_interface": true, "energy_eV": {"r2SCAN": 0.0, "HSE06": 0.0}, "electron_barrier_shift_eV": {"r2SCAN": 0.03, "HSE06": 0.02}}, {"relaxed_in": "r2SCAN", "place": "the second atomic layer of TiSi", "sort": "in place of Si", "height_over_the_boundary_A": 1.9, "neighbours": "2 Si at 2.36 Å and 6 Ti at 2.37 to 2.53 Å", "replaces_atom": 105, "counts_as_the_interface": true, "energy_eV": {"r2SCAN": 0.27}, "electron_barrier_shift_eV": {"r2SCAN": 0.05}}, {"relaxed_in": "r2SCAN", "place": "the interior of TiSi", "sort": "as an interstitial", "height_over_the_boundary_A": 7.0, "neighbours": "2 Si at 1.95 to 1.98 Å and 5 Ti at 2.15 to 2.77 Å", "counts_as_the_interface": false, "energy_eV": {"r2SCAN": 0.42}}, {"relaxed_in": "r2SCAN", "place": "the interior of TiSi", "sort": "in place of Si", "height_over_the_boundary_A": 8.7, "neighbours": "2 Si at 2.31 Å and 7 Ti at 2.47 to 2.60 Å", "replaces_atom": 132, "counts_as_the_interface": false, "energy_eV": {"r2SCAN": 0.48}}, {"relaxed_in": "r2SCAN", "place": "the interior of TiSi", "sort": "in place of Si", "height_over_the_boundary_A": 9.0, "neighbours": "2 Si at 2.29 Å and 7 Ti at 2.48 to 2.53 Å", "replaces_atom": 133, "counts_as_the_interface": false, "energy_eV": {"r2SCAN": 0.46, "HSE06": 0.42}}], "change_in_an_electrons_potential_energy": {"about": "In r²SCAN, with the dopant on that lowest site: the median over the other atoms in slices of 4 Å, against the deep atoms of Si.", "height_over_the_boundary_A": [-30, -27, -22, -18, -14, -10, -6, -2, 2, 6, 10, 13], "eV": [0.0, 0.0, 0.0, 0.0, 0.0, 0.0, 0.0, -0.06, -0.03, -0.02, -0.03, -0.03]}, "structures": {"about": "Cartesian positions in Å, both relaxed in r²SCAN. The doped one has the lowest site at the interface, and began from PET-MAD's relaxed structure. Atoms count from 1.", "cell": [[7.6993, 0.0, 0.0], [0.0, 7.6993, 0.0], [0.0, 0.0, 58.937]], "boundary_z": 38.38, "held_atoms": [1, 2, 9, 10, 17, 18, 25, 26, 33, 34, 35, 36, 37, 38, 39, 40, 143, 144, 146, 147, 148, 149, 154, 155, 157, 158, 159, 160], "clean": ["Si 3.558 3.859 7.873", "Si 3.905 5.785 9.158", "Si 5.826 1.935 10.518", "Si 5.789 3.859 11.877", "Si 0.015 0.010 13.238", "Si 0.017 1.935 14.599", "Si 1.942 5.784 15.960", "Si 1.942 0.009 17.321", "Si 3.558 0.010 7.871", "Si 3.905 1.934 9.159", "Si 5.826 5.784 10.518", "Si 5.789 0.010 11.878", "Si 0.015 3.859 13.238", "Si 0.017 5.784 14.599", "Si 1.942 1.934 15.960", "Si 1.942 3.859 17.322", "Si 7.407 3.860 7.876", "Si 0.057 5.785 9.161", "Si 1.977 1.935 10.519", "Si 1.940 3.860 11.879", "Si 3.865 0.010 13.239", "Si 3.867 1.935 14.600", "Si 5.792 5.784 15.960", "Si 5.792 0.009 17.321", "Si 7.407 0.011 7.877", "Si 0.057 1.935 9.160", "Si 1.977 5.784 10.519", "Si 1.940 0.010 11.879", "Si 3.865 3.859 13.239", "Si 3.867 5.784 14.600", "Si 5.792 1.934 15.960", "Si 5.792 3.859 17.322", "H 2.086 3.859 7.664", "H 4.129 3.859 6.501", "H 2.086 0.010 7.659", "H 4.132 0.010 6.502", "H 0.270 3.860 6.501", "H 5.933 3.861 7.679", "H 5.932 0.012 7.684", "H 0.266 0.010 6.500", "Si 3.867 3.859 18.683", "Si 3.867 5.784 20.044", "Si 5.792 1.933 21.404", "Si 5.792 3.858 22.764", "Si 0.018 0.009 24.129", "Si 0.018 1.936 25.489", "Si 1.943 5.779 26.847", "Si 1.943 0.006 28.202", "Si 3.868 3.860 29.581", "Si 3.867 0.009 18.682", "Si 3.867 1.933 20.043", "Si 5.792 5.784 21.405", "Si 5.792 0.009 22.767", "Si 0.018 3.857 24.124", "Si 0.018 5.780 25.487", "Si 1.943 1.936 26.850", "Si 1.943 3.859 28.217", "Si 3.868 0.005 29.560", "Si 0.018 3.859 18.683", "Si 0.018 5.784 20.044", "Si 1.942 1.933 21.404", "Si 1.942 3.858 22.764", "Si 3.867 0.009 24.129", "Si 3.867 1.936 25.489", "Si 5.792 5.779 26.847", "Si 5.792 0.006 28.202", "Si 0.018 3.860 29.581", "Si 0.018 0.009 18.682", "Si 0.018 1.933 20.043", "Si 1.942 5.784 21.405", "Si 1.942 0.009 22.767", "Si 3.867 3.857 24.124", "Si 3.867 5.780 25.487", "Si 5.792 1.936 26.850", "Si 5.792 3.859 28.217", "Si 0.018 0.005 29.560", "Si 3.868 5.793 30.936", "Si 5.792 1.918 32.286", "Si 5.792 3.852 33.621", "Si 0.018 0.026 35.060", "Si 0.018 1.956 36.416", "Si 1.943 4.908 37.554", "Si 3.868 1.921 30.927", "Si 5.792 5.797 32.298", "Si 5.792 0.013 33.684", "Si 0.018 3.820 34.972", "Si 0.018 5.747 36.340", "Si 1.943 2.476 37.736", "Si 0.018 5.793 30.936", "Si 1.943 1.918 32.286", "Si 1.943 3.851 33.621", "Si 3.868 0.026 35.060", "Si 3.868 1.956 36.416", "Si 5.793 4.908 37.555", "Si 0.018 1.921 30.927", "Si 1.943 5.797 32.299", "Si 1.943 0.013 33.684", "Si 3.868 3.820 34.972", "Si 3.868 5.747 36.341", "Si 5.792 2.475 37.736", "Ti 0.018 6.099 39.031", "Ti 1.943 6.933 41.613", "Ti 1.943 2.291 40.561", "Si 0.018 0.567 40.462", "Si 1.943 4.845 40.227", "Si 1.943 0.226 38.945", "Si 0.018 3.559 39.370", "Ti 0.018 1.436 42.909", "Ti 1.943 5.262 44.535", "Ti 0.018 4.492 41.888", "Si 0.018 3.557 44.438", "Si 1.943 0.146 44.112", "Si 1.943 3.149 42.990", "Si 0.018 6.550 43.343", "Ti 3.868 6.099 39.031", "Ti 5.792 6.933 41.613", "Ti 5.793 2.291 40.560", "Si 3.868 0.567 40.462", "Si 5.793 4.845 40.227", "Si 5.792 0.225 38.945", "Si 3.868 3.559 39.371", "Ti 3.868 1.436 42.909", "Ti 5.793 5.262 44.535", "Ti 3.867 4.492 41.888", "Si 3.868 3.557 44.438", "Si 5.793 0.146 44.111", "Si 5.793 3.149 42.990", "Si 3.868 6.550 43.343", "Ti 1.943 2.208 45.552", "Ti 0.018 4.408 46.861", "Ti 0.018 7.451 45.845", "Si 1.943 6.110 46.969", "Si 0.018 1.820 47.286", "Ti 5.792 2.208 45.552", "Ti 3.868 4.408 46.861", "Ti 3.868 7.451 45.845", "Si 5.793 6.110 46.969", "Si 3.868 1.820 47.286", "Ti 1.943 5.149 49.510", "Ti 1.943 0.538 48.501", "Si 0.018 6.525 48.433", "Si 1.943 3.115 48.041", "Ti 0.018 7.388 50.852", "Ti 1.943 3.520 52.437", "Ti 0.018 2.761 49.760", "Si 0.018 1.816 52.369", "Si 1.943 6.098 52.033", "Si 1.943 1.393 50.919", "Si 0.018 4.810 51.255", "Ti 5.793 5.149 49.510", "Ti 5.793 0.538 48.501", "Si 3.868 6.525 48.433", "Si 5.793 3.115 48.040", "Ti 3.868 7.388 50.852", "Ti 5.793 3.520 52.437", "Ti 3.868 2.761 49.760", "Si 3.868 1.816 52.369", "Si 5.793 6.098 52.033", "Si 5.793 1.393 50.919", "Si 3.868 4.810 51.255"], "doped": ["Si 3.558 3.859 8.035", "Si 3.905 5.785 9.321", "Si 5.826 1.938 10.680", "Si 5.789 3.864 12.040", "Si 0.015 0.017 13.401", "Si 0.017 1.943 14.761", "Si 1.942 5.795 16.123", "Si 1.942 0.022 17.483", "Si 3.558 0.010 8.034", "Si 3.905 1.934 9.321", "Si 5.826 5.788 10.680", "Si 5.789 0.014 12.040", "Si 0.015 3.867 13.400", "Si 0.017 5.792 14.761", "Si 1.942 1.946 16.122", "Si 1.942 3.872 17.484", "Si 7.407 3.860 8.038", "Si 0.057 5.785 9.323", "Si 1.977 1.938 10.681", "Si 1.940 3.864 12.041", "Si 3.865 0.017 13.401", "Si 3.867 1.943 14.761", "Si 5.792 5.795 16.122", "Si 5.792 0.022 17.482", "Si 7.407 0.011 8.039", "Si 0.057 1.935 9.323", "Si 1.977 5.788 10.681", "Si 1.940 0.015 12.041", "Si 3.865 3.867 13.401", "Si 3.867 5.793 14.762", "Si 5.792 1.946 16.122", "Si 5.792 3.872 17.483", "H 2.086 3.859 7.826", "H 4.129 3.859 6.664", "H 2.086 0.010 7.821", "H 4.132 0.010 6.664", "H 0.270 3.860 6.663", "H 5.933 3.861 7.841", "H 5.932 0.012 7.847", "H 0.266 0.010 6.662", "Si 3.867 3.874 18.844", "Si 3.868 5.801 20.205", "Si 5.792 1.953 21.569", "Si 5.792 3.880 22.929", "Si 0.020 0.032 24.289", "Si 0.020 1.959 25.648", "Si 1.942 5.810 27.022", "Si 1.943 0.042 28.381", "Si 3.877 3.887 29.736", "Si 3.868 0.025 18.844", "Si 3.868 1.950 20.205", "Si 5.792 5.803 21.567", "Si 5.792 0.029 22.930", "Si 0.020 3.883 24.287", "Si 0.022 5.807 25.650", "Si 1.942 1.962 27.014", "Si 1.942 3.882 28.383", "Si 3.881 0.043 29.728", "Si 0.017 3.874 18.844", "Si 0.017 5.801 20.205", "Si 1.942 1.953 21.564", "Si 1.942 3.880 22.924", "Si 3.865 0.032 24.289", "Si 3.864 1.959 25.648", "Si 5.792 5.809 27.002", "Si 5.792 0.037 28.356", "Si 0.008 3.886 29.736", "Si 0.017 0.025 18.844", "Si 0.016 1.951 20.205", "Si 1.942 5.804 21.564", "Si 1.942 0.030 22.925", "Si 3.864 3.883 24.287", "Si 3.862 5.807 25.651", "Si 5.792 1.963 27.003", "Si 5.792 3.888 28.364", "Si 0.004 0.043 29.728", "Si 3.876 5.819 31.087", "Si 5.792 1.971 32.513", "Si 5.792 3.927 33.862", "Si 0.048 0.016 35.198", "Si 0.043 1.975 36.509", "B 1.944 6.020 37.845", "Si 3.892 1.962 31.099", "Si 5.792 5.822 32.462", "Si 5.792 0.019 33.862", "Si 0.081 3.895 35.156", "Si 0.295 5.795 36.557", "Si 1.943 2.175 37.912", "Si 0.009 5.819 31.087", "Si 1.943 1.955 32.410", "Si 1.943 3.884 33.735", "Si 3.837 0.016 35.198", "Si 3.843 1.975 36.508", "Si 5.794 4.902 37.645", "Si -0.007 1.962 31.099", "Si 1.943 5.833 32.428", "Si 1.943 0.056 33.794", "Si 3.804 3.895 35.156", "Si 3.593 5.794 36.558", "Si 5.792 2.449 37.807", "Ti -0.116 6.084 39.103", "Ti 1.943 6.932 41.589", "Ti 1.944 2.289 40.577", "Si 0.002 0.551 40.496", "Si 1.944 4.900 40.056", "Si 1.944 0.076 38.973", "Si 0.000 3.538 39.333", "Ti -0.013 1.431 42.920", "Ti 1.944 5.254 44.533", "Ti 0.133 4.475 41.865", "Si 0.015 3.558 44.432", "Si 1.944 0.141 44.097", "Si 1.944 3.099 43.018", "Si 0.024 6.540 43.338", "Ti 4.004 6.084 39.102", "Ti 5.794 6.936 41.637", "Ti 5.793 2.278 40.591", "Si 3.885 0.550 40.496", "Si 5.794 4.779 40.353", "Si 5.794 0.236 38.980", "Si 3.888 3.538 39.332", "Ti 3.900 1.431 42.920", "Ti 5.793 5.265 44.541", "Ti 3.755 4.475 41.865", "Si 3.872 3.558 44.431", "Si 5.793 0.133 44.127", "Si 5.793 3.197 42.960", "Si 3.863 6.540 43.338", "Ti 1.944 2.203 45.556", "Ti 0.017 4.405 46.857", "Ti 0.027 7.448 45.845", "Si 1.944 6.105 46.970", "Si 0.018 1.818 47.284", "Ti 5.793 2.210 45.543", "Ti 3.870 4.405 46.857", "Ti 3.861 7.448 45.845", "Si 5.793 6.111 46.969", "Si 3.869 1.818 47.284", "Ti 1.943 5.148 49.513", "Ti 1.943 0.537 48.500", "Si 0.018 6.524 48.432", "Si 1.943 3.116 48.040", "Ti 0.018 7.388 50.852", "Ti 1.943 3.520 52.437", "Ti 0.019 2.760 49.759", "Si 0.018 1.816 52.369", "Si 1.943 6.098 52.034", "Si 1.943 1.393 50.920", "Si 0.018 4.810 51.255", "Ti 5.793 5.147 49.510", "Ti 5.793 0.537 48.500", "Si 3.868 6.523 48.432", "Si 5.793 3.113 48.039", "Ti 3.868 7.388 50.852", "Ti 5.793 3.520 52.437", "Ti 3.867 2.760 49.759", "Si 3.868 1.816 52.369", "Si 5.793 6.098 52.034", "Si 5.793 1.393 50.920", "Si 3.868 4.810 51.255"]}, "notes_on_the_results": {"warnings": ["On some of the other sites r²SCAN's Fermi level reaches a band edge, which limits their shifts.", "In r²SCAN the segregation energy from Si changes by +0.21 eV at the lower density, so the main value isn't a lone dopant's."]}, "run_times": ["r²SCAN relaxation in our DFT code, 35 runs (160 to 320 atoms): 192 to 628 s each on 16 vCPUs (AMD EPYC).", "search of the dopant's sites with the learned potential PET-MAD (160 atoms): 450 s on 16 vCPUs (Intel Xeon).", "r²SCAN single point in our DFT code, 30 runs (2 to 320 atoms): 3 to 686 s each on 16 vCPUs (AMD EPYC).", "HSE06 single point in our DFT code, 10 runs (160 atoms): 277 to 594 s each on 32 vCPUs (AMD EPYC).", "r²SCAN band edges of a bulk crystal in our DFT code, 2 runs (2 atoms): 5 s each on 16 vCPUs (AMD EPYC).", "HSE06 band edges of a bulk crystal in our DFT code (2 atoms): 7 s on 16 vCPUs (AMD EPYC)."]}